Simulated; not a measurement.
{"formula": "Rb3Na3MgBr8", "space_group": "R-3m", "property": "Bader charges", "method": {"name": "r²SCAN+rVV10, with Bader's analysis of the density", "program": "our DFT code", "known_error": "In our tests on over 100 crystals, our DFT code's and VASP's mean charges of an element differed by 0.01 e in the median, and by about 0.3 e at most, in perchlorates, where our DFT code's match a calculation with all the electrons."}, "notes": ["A Bader charge is not an oxidation state: in a salt it's usually smaller, and in an alloy it also counts how the atoms share the space.", "Our own script averages the atoms' charges, and gives any maximum of the density on a bond between two like atoms of a non-metal or metalloid to those atoms.", "The remaining notes are on the crystal's structure and ground state.", "The gap of a halide in r²SCAN+rVV10 is typically 25 to 35% too narrow, by our tests."], "values": {"mean_charges_e": {"Rb": 0.83, "Na": 0.88, "Mg": 1.72, "Br": -0.86}, "mean_basin_volumes_Å3": {"Rb": 28.3, "Na": 9.8, "Mg": 6.2, "Br": 42.7}}, "structure": {"cell": {"a": 8.559, "c": 23.374}, "sites": [["Rb", "9d", 0.5, 0, 0.5], ["Na", "9e", 0.5, 0, 0], ["Mg", "3a", 0, 0, 0], ["Br", "6c", 0, 0, 0.2637], ["Br", "18h", 0.1529, 0.8471, 0.0648]], "relaxed_in": "r²SCAN+rVV10", "starting_structure": "a calculated one from the Alexandria database"}, "ground_state": {"method": "r²SCAN+rVV10", "program": "our DFT code", "energy_above_hull_meV_per_atom": 42, "magnetic_order": "none"}, "notes_on_the_results": {"notes": ["The basins leave out 6% of the cell, where the density is under 0.001 electrons per bohr³."]}, "run_times": {"this_property": ["Our DFT code, r²SCAN+rVV10 single point with Bader charges (15 atoms, 108 k-points): 63 s on 4 vCPUs (Intel Xeon)."]}}